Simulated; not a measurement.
{"formula": "PdO2", "space_group": "R-3m", "property": "phonon spectrum", "method": {"name": "harmonic phonons by finite displacements in r²SCAN+rVV10", "program": "The DFT code for the forces and phonopy 4.13 for the interpolation, with our own scripts for the force constants and sums", "known_error": "In our tests of r²SCAN on insulators without moments, the highest optical frequency at Γ, without any longitudinal shift, was typically 1.3% from the measured one (91 crystals) and the entropy at 298 K 1.2% (62), with nine in ten within about 6 and 4%, but one soft polar mode was 30% too low."}, "notes": ["The force constants are from frozen waves at 8 distinct wavevectors, on a superlattice that is at least 11 Å across.", "The LO–TO splitting is from Born charges and ε∞ found by perturbation theory with r²SCAN.", "The optical frequencies at Γ are without the shift of the longitudinal modes.", "The sums over the modes are given whether or not the crystal survives to each temperature, and leave out anharmonicity and thermal expansion.", "An instability between the calculated wavevectors could be missed, as could a weak one to a uniform strain.", "The Debye temperature is that of a Debye spectrum with the same mean frequency, and can lie far from the usual one, which rests on the sound waves.", "A negative frequency is an imaginary one.", "Wavevectors q are in the reciprocal axes of the conventional cell.", "The remaining notes are on the crystal's structure and ground state.", "In our tests on compounds of Rh, Ir, Pd, Pt or Au with oxygen or a halogen, the gap in r²SCAN+rVV10 was typically 30 to 50% narrower than HSE06's, which may itself be too wide."], "caution": "Some of these results are doubtful; see the notes after them.", "values": {"has_imaginary_modes": false, "highest_frequency_cm-1": 640, "optical_frequencies_at_gamma_cm-1": [511, 511, 524, 543, 543, 597], "highest_longitudinal_frequency_at_gamma_cm-1": 640, "frequencies_at_zone_boundary_cm-1": {"q = (0, 0, 3/2)": [40, 40, 74, 507, 507, 509, 544, 544, 620], "q = (0, 1/2, 1)": [176, 241, 356, 429, 497, 510, 535, 565, 601], "q = (1/2, 0, 1/2)": [187, 240, 356, 442, 503, 518, 521, 558, 594]}, "dispersion_cm-1": {"(ζ, 0, 0)": {"ζ = 0": [0, 0, 0, 511, 511, 524, 543, 597, 640], "ζ = 3/8*": [158, 209, 309, 465, 507, 515, 526, 571, 604], "ζ = 3/4": [93, 146, 216, 512, 523, 533, 535, 557, 600], "ζ = 9/8*": [60, 72, 118, 515, 518, 524, 533, 577, 608], "ζ = 3/2": [176, 241, 356, 429, 497, 510, 535, 565, 601]}, "(ζ, ζ, 0)": {"ζ = 0": [0, 0, 0, 511, 511, 524, 543, 597, 640], "ζ = 1/6*": [101, 173, 245, 499, 506, 545, 546, 559, 600], "ζ = 1/4": [162, 255, 324, 473, 486, 535, 541, 566, 589], "ζ = 1/3*": [182, 315, 316, 474, 499, 500, 548, 564, 598], "ζ = 1/2": [176, 241, 356, 429, 497, 510, 535, 565, 601]}, "(0, 0, ζ)": {"ζ = 0": [0, 0, 0, 511, 511, 524, 543, 543, 607], "ζ = 3/8*": [-15, -15, 30, 512, 512, 521, 541, 541, 610], "ζ = 3/4*": [-11, -11, 55, 513, 513, 515, 541, 541, 615], "ζ = 9/8*": [30, 30, 69, 509, 509, 510, 543, 543, 619], "ζ = 3/2": [40, 40, 74, 507, 507, 509, 544, 544, 620]}}, "density_of_states": {"bin_width_cm-1": 40, "percent_of_modes": [1, 3, 3, 5, 7, 4, 4, 3, 4, 0, 0, 5, 19, 22, 17, 3]}, "mean_frequency_cm-1": 424, "mean_frequency_by_element_cm-1": {"Pd": 267, "O": 502}, "debye_temperature_of_the_mean_frequency_K": 813, "widest_gap_cm-1": 73, "branch_groups": [{"branches": 3, "range_cm-1": [0, 356], "kinetic_energy_percent": {"Pd": 81, "O": 19}}, {"branches": 6, "range_cm-1": [429, 640], "kinetic_energy_percent": {"O": 91}}], "zero_point_energy_meV_per_atom": 78.8, "vibrational_free_energy_meV_per_atom": {"50 K": 79, "100 K": 78, "200 K": 71, "298 K": 59, "600 K": -11, "1000 K": -159}, "vibrational_entropy_J_per_K_mol_atoms": {"50 K": 1.0, "100 K": 3.2, "200 K": 8.9, "298 K": 14.9, "600 K": 29.2, "1000 K": 41.2}, "isochoric_heat_capacity_J_per_K_mol_atoms": {"50 K": 1.8, "100 K": 5.0, "200 K": 12.4, "298 K": 17.4, "600 K": 22.6, "1000 K": 24.1}, "isochoric_specific_heat_at_298_K_J_per_g_K": 0.377, "mean_on_site_force_constant_N_per_m": {"Pd": 597, "O": 250}, "rms_displacement_along_one_axis_at_298_K_Å": null, "rms_displacement_along_one_axis_at_0_K_Å": null, "rms_displacement_by_axis_at_298_K_Å": null}, "structure": {"cell": {"a": 3.048, "c": 12.755}, "sites": [["Pd", "3a", 0, 0, 0], ["O", "6c", 0, 0, 0.2573]], "relaxed_in": "r²SCAN+rVV10", "starting_structure": "a calculated one from the Open Quantum Materials Database"}, "ground_state": {"method": "r²SCAN+rVV10", "program": "dft", "energy_above_hull_meV_per_atom": 34, "magnetic_order": "none"}, "notes_on_the_results": {"notes": ["No mode is imaginary at the wavevectors that were calculated. Between them the interpolation dips to 18i cm⁻¹ in a few modes, which is probably its own error. Calculated directly at q = (0, 0, 3/5), where it gave 17i, the lowest mode is 24 cm⁻¹.", "The zone's boundary is listed only where a wave doubles the cell. The softest mode there has 78% of its kinetic energy on Pd and 22% on O, and moves the atoms mostly perpendicular to c.", "The displacements are unsettled and may be far off, and the sums at 50 to 200 K are less sure than the rest, since they rest on the longest waves, which the interpolation makes too soft.", "The dispersion's lines are in the reciprocal axes of the conventional cell, and run from Γ up to the wave that doubles the primitive cell. A point with * is interpolated, which is least sure for the lowest branches, and can make a real mode imaginary. At ζ = 0 the longitudinal modes have their shift for that direction. Here the interpolation may well make the lowest modes too soft.", "The remaining notes are on the crystal's structure and ground state.", "The crystal's relaxation began in space group C2/m with 3 atoms in the primitive cell, and ended within 0.03 Å of the higher symmetry of space group R-3m.", "The crystal lies 34 meV per atom above another structure of this formula, one built by analogy with a form of PtO₂, in space group Pnnm."]}, "run_times": {"this_property": ["r²SCAN+rVV10 single point, 17 runs: from 6 s (3 atoms, 864 k-points) to 25 s (6 atoms, 432 k-points) on 4 vCPUs (Intel Xeon), summing to 5.3 min.", "r²SCAN+rVV10 single point, 14 runs: from 6 s (12 atoms, 216 k-points) to 21 s (15 atoms, 169 k-points) on 16 vCPUs, summing to 3.0 min.", "r²SCAN DFPT permittivity and Born charges with their ground state (3 atoms, 405 k-points, further k-points of its own for the field's response): 32 s on 4 vCPUs (Intel Xeon).", "phonopy, phonon spectrum and thermal properties from given force constants (3 atoms): 3 s on 4 vCPUs (AMD EPYC).", "phonopy, phonon density of states from given force constants (3 atoms): 3 s on 4 vCPUs (AMD EPYC).", "phonopy, phonon dispersion from given force constants (3 atoms): 2 s on 4 vCPUs (AMD EPYC).", "Together these used 73 vCPU-minutes."]}}